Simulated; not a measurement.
{"material": "amorphous Si₅₀Ca₂₉B₂₁ oxide", "nominal_atomic_percent": {"B": 8.06, "Ca": 11.13, "O": 61.61, "Si": 19.19}, "how_its_cells_were_made": "The learned potential PET-MAD-S 1.6 cooled 6 melts of about 99 atoms (starting temperature 3700 to 4400 K) at 100 to 120 K/ps, with its pressure corrected to DFT's, to 45% of their starting temperature, and then to 300 K in a few ps. VASP, in r²SCAN+rVV10 without spin, then relaxed each glass's atoms and volume at 0 K. Springs kept the hot anions from pairing. So fast a quench leaves more disorder than a real glass has, and the composition may really crystallise or unmix.", "caution": "Some of these results are doubtful; see the notes after them.", "cells": 6, "density": {"method": "The volume that VASP's r²SCAN+rVV10 gave after the learned potential's quench.", "known_error": "It was 4% from the measured density (root mean square) in 45 oxide glasses and dense films.", "g_per_cm3": 2.46}, "thermal_conductivity": {"method": "Calculated by the harmonic theory of Allen and Feldman, in r²SCAN+rVV10 without spin, by our plane-wave PAW DFT code. That relaxed each cell's atoms again at its volume, to 0.003 eV/Å, and found its force constants by perturbation theory, at 500 eV and Γ. They were interpolated to 4×4×4 wavevectors, with the long-ranged forces of the Born charges. A mode's diffusivity sums its couplings to the others by the heat flux, and we gave that sum's delta function a Gaussian's standard deviation of 1.4 meV, which is four spacings of the lower half of the modes. The modes have Bose–Einstein statistics, and the structure is frozen at every temperature. Anharmonicity, the long free paths of sound waves, any electrons' heat and a film's interfaces are left out.", "known_error": "It usually reads low, and it failed its check on films. For about 55 bulk oxide glasses at room temperature, it gave a median 0.8 of the measured value, and 0.65 to 1.1 for eight in ten. About a quarter of those were measured as diffusivities, which we multiplied by our own heat capacities. For 19 oxide and nitride films the median was 0.8 too, but that range was 0.5 to 1.6, and it predicted the changes between one laboratory's films no better than assuming none. In–Zn and In–Ga–Zn oxides read 0.45 to 0.75, and no oxide of Hf or Zr could be checked. Other temperatures are nearly unchecked, and the cold values can be much lower still, as Si₃N₄'s was at 100 K.", "numerical_tests": "In tests on three to fourteen oxide cells each, other k-points, a higher cutoff or HSE06 moved the value at 300 K by under 2%. Twice the atoms moved Al₂O₃'s by 2%, and SiO₂'s by −1 ± 8%. VASP's force constants, with our own sum, agreed within 3% in two cells.", "cautions": ["Some of these results are doubtful; see the notes after them."], "at_300_k_w_per_m_k": 0.716, "its_standard_error_over_the_cells": 0.02, "by_cell_at_300_k_w_per_m_k": {"1": 0.713, "2": 0.697, "3": 0.764, "4": 0.634, "5": 0.707, "6": 0.784}, "thermal_diffusivity_at_300_k_mm2_per_s": 0.386, "by_temperature_w_per_m_k": {"100 K": 0.396, "150 K": 0.527, "200 K": 0.613, "250 K": 0.672, "300 K": 0.716, "400 K": 0.777, "500 K": 0.815, "600 K": 0.84}, "notes_on_the_results": {"cautions": ["In cells 1 and 5, some interpolated modes away from Γ are imaginary, and are left out."]}}, "minimum_thermal_conductivity": {"method": "Cahill and Pohl's formula, for comparison, with the speeds of sound from Voigt's averages of VASP's r²SCAN+rVV10 elastic constants. For those a learned potential proposed how the ions follow a strain.", "known_error": "For about 75 oxides and nitrides, the value at 300 K was a median 1.0 times the measured one, and 0.7 to 1.6 for eight in ten. Such cells' Young's moduli average about a fifth under the measured ones, so the speeds are probably a tenth low.", "longitudinal_and_transverse_speeds_km_per_s": [5.14, 2.87], "at_300_k_w_per_m_k": 0.93, "at_high_temperature_w_per_m_k": 1.0}, "thermodynamics": {"method": "Our harmonic sums over the same r²SCAN+rVV10 modes of our DFT code, at constant volume.", "known_error": "They weren't checked against measurements. They leave out anharmonicity, expansion, the glass transition and the configurational entropy.", "heat_capacity_j_per_g_k": {"100 K": 0.298, "150 K": 0.45, "200 K": 0.572, "250 K": 0.672, "300 K": 0.754, "400 K": 0.879, "500 K": 0.965, "600 K": 1.02}, "vibrational_entropy_at_300_k_j_per_k_and_mole_of_atoms": 15.8, "zero_point_energy_mev_per_atom": 98.7}, "vibrations": {"method": "Our sums over the same harmonic r²SCAN+rVV10 modes and Allen–Feldman diffusivities of our DFT code, with the cells pooled. A participation ratio is 1 where all atoms share a mode's energy equally.", "known_error": "They weren't checked against measurements. In four cells of various glasses, VASP's wavenumbers agreed within about 5 cm⁻¹ (root mean square). So small a cell describes the lowest band poorly, and overstates a localised mode's participation ratio.", "columns": ["per cent of the modes", "their mean diffusivity in mm²/s", "per cent of the conductivity at 300 K", "their mean participation ratio at Γ", "per cent of the infrared intensity at Γ, by the Born charges of every cell"], "by_wavenumber_per_cm": {"0 to 100": [7.1, 0.758, 22.1, 0.41, 0.4], "100 to 200": [14.6, 0.53, 30.8, 0.38, 2.1], "200 to 300": [13.5, 0.406, 20.4, 0.39, 4.3], "300 to 400": [12.0, 0.295, 11.7, 0.41, 5.3], "400 to 500": [10.4, 0.254, 7.6, 0.39, 7.7], "500 to 600": [6.1, 0.143, 2.2, 0.28, 3.7], "600 to 700": [5.2, 0.138, 1.4, 0.23, 2.9], "700 to 800": [6.0, 0.16, 1.5, 0.22, 4.8], "800 to 900": [3.7, 0.083, 0.4, 0.14, 5.2], "900 to 1000": [5.2, 0.101, 0.5, 0.11, 15.2], "1000 to 1100": [7.2, 0.17, 0.9, 0.18, 18.8], "1100 to 1200": [4.5, 0.202, 0.5, 0.12, 13.0], "1200 to 1300": [1.6, 0.109, 0.1, 0.06, 5.0], "1300 to 1400": [0.8, 0.081, 0.0, 0.03, 3.2], "1400 to 1500": [1.6, 0.106, 0.0, 0.04, 6.9], "1500 to 1600": [0.4, 0.041, 0.0, 0.02, 1.3], "2000 to 2100": [0.1, 0.013, 0.0, 0.02, 0.2]}}, "dielectric_response": {"method": "Perturbation theory in r²SCAN+rVV10 by our DFT code, on a shifted 2×2×2 mesh, with the ions' part from the harmonic modes at Γ. One soft mode can dominate that part in a cell, so these are medians over every cell.", "known_error": "These weren't themselves checked against measurements. In 356 oxide cells both constants were a median 2% above those of a method in VASP, whose static constant erred by about 25% against measured oxides. That one was 1.6 to 1.8 times too high for five of nine films with much La or Zr, and only 0.4 to 0.6 of the four highest measured constants, those of Nb₂O₅, SrTa₂O₆, LaLuO₃ and a bismuth borate.", "electronic_dielectric_constant": 2.41, "static_dielectric_constant": 6.38, "mean_born_charges_e": {"B": 2.1, "Ca": 2.34, "O": -1.66, "Si": 3.11}}, "notes_on_the_results": {"caution": ["In these cells, as last relaxed in r²SCAN+rVV10 by our DFT code, boron has only two neighbours within 2 Å at 1 of 48 sites. The learned potential's fast quench often leaves such atoms, which a real glass needn't have. In r²SCAN+rVV10, cells with them typically have a harmonic mode at 1,800 to 2,100 cm⁻¹, which cells without them lack."]}, "run_times": ["r²SCAN+rVV10 relaxation, perturbation theory with a field and Allen–Feldman sums in our DFT code, 6 runs (99 atoms): 381 to 499 s each on 16 vCPUs (AMD EPYC)."]}